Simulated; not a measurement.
{"formula": "K2PbMnBr6", "space_group": "R-3", "property": "effective masses", "method": {"name": "r²SCAN+U+rVV10 without spin–orbit coupling or phonons, as the bare bands' conductivity masses, averaged over each edge's carriers at 300 K", "program": "The DFT code and BoltzTraP2 26.3.1", "known_error": "We have no test on magnets, whose masses depend strongly on the functional and the U."}, "notes": ["A carrier's mass is the harmonic mean over directions.", "The distance to the next band is the least at one k-point, among the states within 0.1 eV of the edge.", "The masses are averaged over magnetic domains.", "Spin–orbit coupling on its heavy atoms can change the masses markedly.", "The moments are held in their order, which a real crystal may have lost at 300 K. Another order, even of nearly the same energy, can halve or double a heavy mass.", "These masses can depend strongly on the U, and with the same U two codes differed by a quarter in one of our tests. Real carriers in such a crystal may hop as small polarons, which are left out.", "The remaining notes are on the crystal's structure and ground state.", "In our tests on five chlorides and bromides, the gap in r²SCAN with a U was up to 1.5 eV too narrow.", "With spin–orbit coupling a gap in r²SCAN+U+rVV10 is usually too narrow, so it needn't be nearer the real one than the gap without.", "r²SCAN+U+rVV10 can choose the wrong magnetic order, or give one to a crystal that really has none."], "values": {"electron_mass_mₑ": 1.1, "electron_masses_by_direction_mₑ": {"in the ab plane": 1.1, "along c": 1.1}, "electron_density_of_states_mass_mₑ": 2.1, "effective_density_of_conduction_states_at_300_K_per_cm3": 7.6e+19, "distance_to_the_next_conduction_band_of_its_spin_eV": 0.17, "hole_mass_mₑ": 2.6, "hole_masses_by_direction_mₑ": {"in the ab plane": 2.4, "along c": 2.9}, "hole_density_of_states_mass_mₑ": 3.1, "effective_density_of_valence_states_at_300_K_per_cm3": 1.3e+20, "distance_to_the_next_valence_band_of_its_spin_eV": 0.15}, "structure": {"cell": {"a": 7.867, "c": 18.488}, "sites": [["K", "6c", 0, 0, 0.2729], ["Pb", "3a", 0, 0, 0], ["Mn", "3b", 0, 0, 0.5], ["Br", "18f", 0.026, 0.4196, 0.2485]], "relaxed_in": "r²SCAN+U+rVV10 (U = 1.7 eV on Mn)", "starting_structure": "a calculated one from the Alexandria database"}, "ground_state": {"method": "r²SCAN+U+rVV10", "program": "dft", "energy_above_hull_meV_per_atom": 45, "magnetic_order": "antiferromagnetic"}, "notes_on_the_results": {"notes": ["The magnetic cell is twice as large as the crystal's primitive cell. That folds the bands, so the next band can be the same one, brought from another wavevector."]}, "run_times": {"this_property": ["r²SCAN+U+rVV10 single point with band energies, 5 runs (20 atoms, 64 k-points, spin-polarised): from 49 s (bands at 52 k-points) to 3.1 min (bands at 320 k-points) on 16 vCPUs, summing to 9.5 min.", "BoltzTraP2, band interpolation and Boltzmann transport (20 atoms, 14 bands, 585 irreducible k-points): 8 s on 4 vCPUs (Intel Xeon).", "Together these used 2.6 vCPU-hours."]}}